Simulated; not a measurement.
{"formula": "Ni2Zn3Ge", "space_group": "Fd-3m", "property": "Bader charges", "method": {"name": "r²SCAN, with Bader's analysis of the density", "program": "our DFT code", "known_error": "In our tests on over 100 crystals, our DFT code's and VASP's mean charges of an element differed by 0.01 e in the median, and by about 0.3 e at most, in perchlorates, where our DFT code's match a calculation with all the electrons."}, "notes": ["A Bader charge is not an oxidation state: in a salt it's usually smaller, and in an alloy it also counts how the atoms share the space.", "Our own script averages the atoms' charges, and gives any maximum of the density on a bond between two like atoms of a non-metal or metalloid to those atoms.", "Electrons between the atoms, as in an electride, count as an atom's unless the density has a maximum there."], "structure": {"origin_choice": 2, "cell": {"a": 10.756}, "sites": [["Ni", "32e", 0.2136, 0.2136, 0.2136], ["Zn", "48f", 0.441, 0.125, 0.125], ["Ge", "16c", 0, 0, 0]], "relaxed_in": "r²SCAN", "starting_structure": "a calculated one from the Materials Project"}, "values": {"mean_charges_e": {"Ni": -0.35, "Zn": 0.25, "Ge": -0.03}, "mean_basin_volumes_Å3": {"Ni": 12.2, "Zn": 13.2, "Ge": 13.7}}, "ground_state": {"method": "r²SCAN", "program": "our DFT code", "energy_above_hull_meV_per_atom": 13, "magnetic_order": "none"}, "run_times": {"this_property": ["Our DFT code, r²SCAN single point with Bader charges (24 atoms, 7×7×7 k-mesh): 76 s on 4 vCPUs (AMD EPYC)."]}}